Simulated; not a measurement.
{"formula": "FrCr5Se8", "space_group": "C2/m", "property": "band gap", "method": {"name": "HSE06, without phonons or spin–orbit coupling, but for the values that name the coupling", "program": "dft", "known_error": "In our tests on 44 magnetic insulators of 3d metals, HSE06 missed the measured gap, mostly an edge of absorption, by 0.7 eV on average, and was usually too wide."}, "notes": ["The least direct gap is taken within one spin.", "HSE06's band edges were sought on its k-mesh, at points where the ground state's bands lie at or near their edges, and where its own levels pointed to a narrower gap. So a place that symmetry doesn't fix is usually taken from those bands, and is only rough.", "HSE06 can open a false gap in a magnetic chalcogenide, pnictide or intermetallic compound of V, Cr, Fe, Co or Ni that is really a metal, or make a real gap far too wide: in one of our tests three times the measured one.", "That is with the moments along c, and is only an estimate, since a magnet's band edges may be other states in the two methods.", "Coordinates of k are in the reciprocal axes of the conventional cell.", "The remaining notes are on the crystal's structure and ground state.", "Nearly all the compounds of Fr from which the hull is built are copies of like elements' compounds, so a missing competing phase is likelier than usual.", "r²SCAN can choose the wrong magnetic order, or give one to a crystal that really has none."], "caution": "The crystal's structure or ground state is in some doubt; see the notes after the results.", "values": {"band_gap_eV": 0.89, "gap_type": "indirect", "valence_top_at": "Γ", "conduction_bottom_at": "near k = (0.02, 0.39, −0.5)", "least_direct_gap_eV": 1.2, "least_direct_gap_at": "Γ", "band_gap_with_spin_orbit_eV": 0.8}, "structure": {"cell": {"a": 19.078, "b": 3.703, "c": 9.276, "beta": 104.78}, "sites": [["Fr", "2a", 0, 0, 0], ["Cr", "2d", 0, 0.5, 0.5], ["Cr", "4i", 0.16, 0, 0.4827], ["Cr", "4i", 0.2051, 0, 0.8341], ["Se", "4i", 0.0758, 0, 0.6512], ["Se", "4i", 0.2606, 0, 0.3419], ["Se", "4i", 0.3273, 0, 0.013], ["Se", "4i", 0.4114, 0, 0.6627]], "relaxed_in": "r²SCAN", "starting_structure": "a guess, made by putting other elements into another crystal's structure, with its cell estimated from like compounds, by learned potentials and a fit to DFT's volumes"}, "ground_state": {"method": "r²SCAN", "program": "dft", "energy_above_hull_meV_per_atom": 0, "band_gap_eV": 0.51, "band_gap_with_spin_orbit_eV": 0.42, "magnetic_order": "ferromagnetic", "kind_of_order_is_decided_in_this_method": false}, "notes_on_the_results": {"notes": ["Both edges belong to the majority spin.", "The gap with spin–orbit coupling is HSE06's, less the 0.09 eV that the coupling takes from the gap in r²SCAN on this structure.", "The remaining notes are on the crystal's structure and ground state.", "The magnetic order is undecided, since the lowest states are too close to rank with confidence.", "The gap depends on the order: in r²SCAN and on the same k-points, another state, with opposed spins and no net moment, has a gap that is 0.45 eV wider."]}, "run_times": {"this_property": ["HSE06 single point with band energies, 2 runs (14 atoms, 15 k-points, bands at 9 k-points, spin-polarised): 43 to 75 s each on 32 vCPUs (Intel Xeon).", "PBEsol+U single point, 6 runs (14 atoms, 10 k-points, spin-polarised): 25 to 54 s each on 4 vCPUs (Intel Xeon), summing to 4.2 min.", "PBEsol+U search for the lowest filling of the orbitals (14 atoms, 10 k-points, spin-polarised, light settings): 3.9 min on 4 vCPUs (Intel Xeon).", "Together these used 95 vCPU-minutes."]}}